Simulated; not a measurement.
{"material": "Tl on Cd₂SeTe(001)", "family": "semiconductors under one contact", "design": {"semiconductor": "Cd2SeTe", "face": "(001)", "contact": "Tl"}, "name": "Tl on Cd₂SeTe(001)", "semiconductor": "Cd2SeTe", "semiconductor_face": "(001)", "contact": "Tl", "contact_structure": "hcp", "contact_space_group": "P6_3/mmc", "spin": "none, so any magnetic order is left out", "terminating_element": null, "segregated_element": null, "method": "Periodic cells of alternating semiconductor and contact, each with two interfaces and its own orientation of the contact, which takes the strain. The learned potential PET-MAD chose each cell's endings and arrangement. Our DFT code then relaxed all but the semiconductor's middle in r²SCAN (with that build's own PAW datasets, at 480 eV). That build's own runs of the bulk crystals set its energies and levels against tables of the crystals' lattices, energies of formation and HSE06 band edges. Those tables and the comparison with measurements were made beforehand, with older builds of our DFT code. A barrier joins r²SCAN's Fermi level to the bulk's HSE06 band edges through the electrostatic potential in that middle, with spin–orbit coupling in the valence edge. It and the interface energy are means of the cell's two interfaces. The interface energy is against the bulk semiconductor and the strained contact, whose strain energy is the learned potential's, at the chemical potentials given, which are in the middle of any range that is left free, and against the pure element for any added atoms. That with no reservoir has each cell at the potentials that favour it least, of those that the two crystals allow with the difference between the two mixed elements held as given. A relaxation has settled once its forces are under 0.12 eV/Å and the next step promises under 0.03 eV, or once they are under 0.35 eV/Å and two steps have gained under 0.03 eV.", "check_against_measurements": {"summary": "The calculated electron barriers were compared with 84 published values, for cleanly laid metals and a few silicides on 16 semiconductors, and their difference between two semiconductors under one contact was 0.42 eV off (root mean square), or 0.38 eV without two partly finished cases. Diamond, SiC, GaN and ZnO were then set aside, as their barriers had been 0.6 to 1.2 eV off in separate checks of changing the contact, and on the other eleven it was 0.30 eV off, against 0.58 eV for predicting none, with barriers that were 0.16 eV too low on average, and nearly 0.4 eV on ZnS, ZnTe and CdTe. The difference between two contacts on one III–V crystal was worse than predicting none, and so was that between two nitrides or other such compounds on Si or Ge. On Ge, counting a later comparison, six of the seven contacts that were calculated under 0.35 eV measure 0.49 to 0.60. The ordered alloys, InAs, GaSb, AlSb, AlP, BP, BAs, BeTe, CdSe, the polar faces of CdS, compound contacts on any of these but Si and Ge, hole barriers, interface energies and the effect of changing the face are unchecked.", "properties": {"electron barrier": {"bar": "missed, with an error in a change of 0.42 eV, against a bar of 0.40 and 1.50 for predicting no change, once two partly finished cases are counted", "least_change_taken_as_resolved": "0.45 eV"}}, "failed": {"a barrier's change between two contacts on one III–V crystal": "an error in a change of 0.22 eV, against a bar of 0.40 and 0.17 for predicting no change", "a barrier's change between two nitrides or other such compounds on Si or Ge": "an error in a change of 0.36 eV, against a bar of 0.40 and 0.26 for predicting no change"}}, "notes": ["every interface is clean and at 0 K; the search lets the outer 3 to 4 Å of each crystal mix, which for a reactive metal can take up most or all of the contact, as that may be only 11 Å thick", "the search is short and can miss the lowest arrangement, and the barriers have no image lowering or band bending", "the k-mesh is shifted to leave out the zone's centre, so states at a band's very edge aren't sampled; a negative barrier means that the Fermi level lies in the band, and its size is rough", "VASP supplied the band edges' small steps from the k-mesh to the true extrema, and the spin–orbit shift", "the two mixed elements' chemical potentials differ as the energies of formation of CdSe and CdTe do, or as nearly as the contact allows", "Cd₂SeTe is an ordered crystal, which stands for the alloy with equal parts", "a parent compound's calculated gap is 0.2 to 0.4 eV too narrow, so this crystal's is probably narrower than the real alloy's"], "caution": "Some of these results are doubtful; see the notes after them.", "electron_barrier_eV": -0.0, "hole_barrier_eV": 1.1, "hse06_band_gap_eV": 1.1, "interface_energy_J_per_m2": 0.06, "interface_energy_with_no_reservoir_J_per_m2": 0.37, "values_are": "means over the cells", "cells_without_a_result": 0, "barrier_standard_error_eV": 0.1, "barrier_standard_error_is": "from the 0.14 eV by which such a contact's cells usually scatter", "chemical_potentials_against_the_elements_eV": {"Cd": -0.55, "Se": -0.95, "Te": -0.55, "Tl": 0.0}, "cells": [{"contact_face": "(0001)", "contact_strains_percent": [4.0, 0.1], "area_angstrom2": 101.3, "formula": "Cd40Se23Te26Tl46", "electron_barrier_eV": 0.01, "hole_barrier_eV": 1.09, "interface_energy_J_per_m2": 0.05, "k_mesh": [4, 2, 1], "largest_force_eV_per_angstrom": 0.035, "relaxation_settled": true, "thickest_mixed_layer_angstrom": 4.7, "contact_atoms": 46, "contact_atoms_over_3.6_angstrom_from_the_semiconductors": 13, "structure_from_the_learned_potential": {"lattice_angstrom": [[4.5, 4.501, 0.0], [-13.501, 9.002, 0.0], [-2.303, 4.387, 42.867]], "species": ["Se", "Te", "Tl", "Tl", "Tl", "Tl", "Tl", "Tl", "Tl", "Tl", "Tl", "Tl", "Tl", "Tl", "Tl", "Tl", "Te", "Te", "Te", "Te", "Te", "Cd", "Cd", "Cd", "Cd", "Cd", "Se", "Se", "Se", "Se", "Se", "Cd", "Cd", "Cd", "Cd", "Cd", "Te", "Te", "Te", "Te", "Te", "Cd", "Cd", "Cd", "Cd", "Cd", "Se", "Se", "Se", "Se", "Se", "Cd", "Cd", "Cd", "Cd", "Cd", "Te", "Te", "Te", "Te", "Te", "Cd", "Cd", "Cd", "Cd", "Cd", "Se", "Se", "Se", "Se", "Se", "Cd", "Cd", "Cd", "Cd", "Cd", "Te", "Te", "Te", "Te", "Te", "Cd", "Cd", "Cd", "Cd", "Cd", "Se", "Se", "Se", "Se", "Se", "Cd", "Cd", "Cd", "Cd", "Cd", "Te", "Te", "Te", "Te", "Te", "Tl", "Tl", "Tl", "Tl", "Tl", "Tl", "Tl", "Tl", "Tl", "Tl", "Tl", "Tl", "Tl", "Tl", "Se", "Se", "Tl", "Tl", "Tl", "Tl", "Tl", "Tl", "Tl", "Tl", "Tl", "Tl", "Tl", "Tl", "Tl", "Tl", "Tl", "Tl", "Tl", "Tl"], "cartesian_positions_angstrom": [[-1.403, 6.93, -16.854], [-5.894, 8.883, -15.639], [2.435, 3.624, -15.743], [-2.86, 4.226, -16.038], [-11.402, 9.248, -15.741], [-6.158, 5.385, -15.598], [-0.552, 2.019, -14.849], [-8.923, 7.161, -14.757], [-8.395, 10.928, -14.823], [0.174, 5.816, -14.584], [-3.496, 7.101, -14.379], [-6.669, 8.94, -12.263], [-11.248, 9.052, -12.322], [-6.662, 4.716, -12.163], [2.286, 4.311, -12.263], [-2.302, 4.288, -12.328], [-9.042, 6.751, -11.076], [-0.044, 6.743, -11.089], [-8.972, 11.27, -11.096], [-0.026, 2.236, -11.108], [-4.423, 6.753, -11.001], [-0.001, 4.499, -9.296], [-9.014, 9.016, -9.292], [-9.008, 13.498, -9.27], [-4.512, 9.023, -9.242], [-4.488, 4.456, -9.248], [-11.255, 9.006, -7.82], [-6.752, 4.503, -7.805], [-6.773, 9.004, -7.812], [2.241, 4.498, -7.819], [-2.237, 4.494, -7.807], [-6.75, 11.252, -6.324], [-2.25, 6.751, -6.324], [-6.75, 6.751, -6.324], [-11.251, 11.252, -6.324], [-2.25, 2.25, -6.324], [-9.0, 6.751, -4.631], [0.0, 6.751, -4.631], [-4.5, 6.751, -4.631], [-9.0, 11.252, -4.631], [0.0, 2.25, -4.631], [-9.0, 9.002, -2.94], [-4.5, 4.501, -2.94], [-4.5, 9.002, -2.94], [0.0, 0.0, -2.94], [0.0, 4.501, -2.94], [-11.251, 9.002, -1.47], [-6.75, 4.501, -1.47], [-6.75, 9.002, -1.47], [2.25, 4.501, -1.47], [-2.25, 4.501, -1.47], [-6.75, 11.252, 0.0], [-2.25, 6.751, 0.0], [-6.75, 6.751, 0.0], [-11.251, 11.252, 0.0], [-2.25, 2.25, 0.0], [-9.0, 6.751, 1.693], [0.0, 6.751, 1.693], [-4.5, 6.751, 1.693], [-9.0, 11.252, 1.693], [0.0, 2.25, 1.693], [-9.0, 9.002, 3.384], [-4.5, 4.501, 3.384], [-4.5, 9.002, 3.384], [0.0, 0.0, 3.384], [0.0, 4.501, 3.384], [-11.251, 9.002, 4.854], [-6.75, 4.501, 4.854], [-6.75, 9.002, 4.854], [2.25, 4.501, 4.854], [-2.25, 4.501, 4.854], [-6.75, 11.252, 6.324], [-2.25, 6.751, 6.324], [-6.75, 6.751, 6.324], [-11.251, 11.252, 6.324], [-2.25, 2.25, 6.324], [-9.004, 6.731, 8.027], [0.003, 6.739, 8.016], [-4.5, 6.759, 8.025], [-9.002, 11.234, 8.024], [0.0, 2.231, 8.022], [-13.505, 8.979, 9.707], [0.034, 4.487, 9.692], [-8.996, 8.98, 9.71], [-4.491, 4.495, 9.685], [-4.511, 8.995, 9.739], [2.255, 4.482, 11.212], [-11.26, 9.002, 11.194], [-2.227, 4.481, 11.16], [-6.768, 8.974, 11.216], [-6.727, 4.484, 11.18], [-2.17, 2.257, 12.633], [2.216, 2.227, 12.682], [-6.778, 11.252, 12.64], [-2.209, 6.725, 12.616], [-6.719, 6.706, 12.686], [0.053, 6.704, 14.425], [-9.036, 11.324, 14.467], [-9.033, 6.604, 14.4], [-0.01, 2.234, 14.522], [-4.414, 6.826, 14.423], [-11.164, 8.843, 15.784], [-7.176, 8.951, 15.509], [-2.107, 4.522, 15.744], [-6.011, 4.536, 15.765], [2.18, 4.504, 15.709], [-4.412, 9.152, 17.244], [-9.469, 11.802, 18.241], [-1.304, 6.949, 18.564], [-5.148, 6.152, 18.711], [-0.263, 1.989, 18.205], [-8.031, 8.19, 18.747], [-11.251, 9.293, 19.314], [-2.746, 3.885, 19.174], [1.262, 4.798, 19.096], [-6.629, 10.997, 18.273], [-2.885, 9.093, 20.043], [-8.57, 12.617, 21.799], [-9.252, 9.216, 21.82], [2.845, 6.094, 21.631], [1.731, 2.55, 21.71], [-4.643, 3.537, 21.911], [-0.698, 4.744, 21.814], [-6.564, 7.1, 21.673], [-3.334, 6.597, 21.666], [-5.802, 10.445, 21.024], [-9.834, 11.545, 24.704], [-6.282, 12.477, 24.639], [1.418, 5.135, 24.456], [0.258, 1.763, 24.667], [-1.751, 7.101, 24.695], [-2.35, 3.869, 24.595], [-3.778, 9.525, 23.567], [-5.142, 6.019, 24.693], [-7.186, 9.182, 24.258]]}, "structure_relaxed_in_r2scan": {"lattice_angstrom": [[4.5, 4.501, 0.0], [-13.501, 9.002, 0.0], [-2.246, 4.341, 42.753]], "species": ["Se", "Te", "Tl", "Tl", "Tl", "Tl", "Tl", "Tl", "Tl", "Tl", "Tl", "Tl", "Tl", "Tl", "Tl", "Tl", "Te", "Te", "Te", "Te", "Te", "Cd", "Cd", "Cd", "Cd", "Cd", "Se", "Se", "Se", "Se", "Se", "Cd", "Cd", "Cd", "Cd", "Cd", "Te", "Te", "Te", "Te", "Te", "Cd", "Cd", "Cd", "Cd", "Cd", "Se", "Se", "Se", "Se", "Se", "Cd", "Cd", "Cd", "Cd", "Cd", "Te", "Te", "Te", "Te", "Te", "Cd", "Cd", "Cd", "Cd", "Cd", "Se", "Se", "Se", "Se", "Se", "Cd", "Cd", "Cd", "Cd", "Cd", "Te", "Te", "Te", "Te", "Te", "Cd", "Cd", "Cd", "Cd", "Cd", "Se", "Se", "Se", "Se", "Se", "Cd", "Cd", "Cd", "Cd", "Cd", "Te", "Te", "Te", "Te", "Te", "Tl", "Tl", "Tl", "Tl", "Tl", "Tl", "Tl", "Tl", "Tl", "Tl", "Tl", "Tl", "Tl", "Tl", "Se", "Se", "Tl", "Tl", "Tl", "Tl", "Tl", "Tl", "Tl", "Tl", "Tl", "Tl", "Tl", "Tl", "Tl", "Tl", "Tl", "Tl", "Tl", "Tl"], "cartesian_positions_angstrom": [[-1.332, 6.997, -16.816], [-5.677, 8.883, -15.559], [2.394, 3.531, -15.78], [-2.994, 4.176, -16.062], [-11.545, 9.239, -15.8], [-6.303, 5.471, -15.568], [-0.656, 1.999, -14.745], [-8.921, 7.258, -14.691], [-8.366, 10.877, -14.751], [0.134, 5.79, -14.51], [-3.404, 7.0, -14.29], [-6.646, 8.883, -12.21], [-11.242, 9.079, -12.34], [-6.65, 4.716, -12.115], [2.286, 4.366, -12.214], [-2.29, 4.226, -12.296], [-9.046, 6.742, -11.076], [-0.051, 6.74, -11.04], [-8.95, 11.272, -11.103], [0.011, 2.237, -11.069], [-4.407, 6.748, -10.966], [0.004, 4.497, -9.277], [-9.012, 9.018, -9.313], [-8.996, 13.482, -9.269], [-4.518, 9.028, -9.234], [-4.478, 4.454, -9.23], [-11.243, 9.005, -7.804], [-6.753, 4.506, -7.784], [-6.781, 9.004, -7.795], [2.256, 4.498, -7.797], [-2.228, 4.494, -7.776], [-6.75, 11.252, -6.324], [-2.25, 6.751, -6.324], [-6.75, 6.751, -6.324], [-11.251, 11.252, -6.324], [-2.25, 2.25, -6.324], [-9.0, 6.751, -4.631], [0.0, 6.751, -4.631], [-4.5, 6.751, -4.631], [-9.0, 11.252, -4.631], [0.0, 2.25, -4.631], [-9.0, 9.002, -2.94], [-4.5, 4.501, -2.94], [-4.5, 9.002, -2.94], [0.0, 0.0, -2.94], [0.0, 4.501, -2.94], [-11.251, 9.002, -1.47], [-6.75, 4.501, -1.47], [-6.75, 9.002, -1.47], [2.25, 4.501, -1.47], [-2.25, 4.501, -1.47], [-6.75, 11.252, 0.0], [-2.25, 6.751, 0.0], [-6.75, 6.751, 0.0], [-11.251, 11.252, 0.0], [-2.25, 2.25, 0.0], [-9.0, 6.751, 1.693], [0.0, 6.751, 1.693], [-4.5, 6.751, 1.693], [-9.0, 11.252, 1.693], [0.0, 2.25, 1.693], [-9.0, 9.002, 3.384], [-4.5, 4.501, 3.384], [-4.5, 9.002, 3.384], [0.0, 0.0, 3.384], [0.0, 4.501, 3.384], [-11.251, 9.002, 4.854], [-6.75, 4.501, 4.854], [-6.75, 9.002, 4.854], [2.25, 4.501, 4.854], [-2.25, 4.501, 4.854], [-6.75, 11.252, 6.324], [-2.25, 6.751, 6.324], [-6.75, 6.751, 6.324], [-11.251, 11.252, 6.324], [-2.25, 2.25, 6.324], [-9.003, 6.739, 8.023], [0.004, 6.737, 8.01], [-4.499, 6.762, 8.018], [-9.001, 11.239, 8.02], [0.001, 2.229, 8.015], [-13.514, 8.983, 9.718], [0.039, 4.484, 9.696], [-9.003, 8.988, 9.718], [-4.488, 4.497, 9.685], [-4.515, 9.0, 9.742], [2.252, 4.477, 11.206], [-11.263, 9.018, 11.178], [-2.223, 4.466, 11.136], [-6.77, 8.981, 11.197], [-6.725, 4.484, 11.15], [-2.18, 2.252, 12.636], [2.217, 2.225, 12.706], [-6.781, 11.268, 12.629], [-2.193, 6.716, 12.583], [-6.726, 6.702, 12.666], [0.041, 6.684, 14.389], [-9.021, 11.34, 14.447], [-9.03, 6.614, 14.364], [-0.026, 2.224, 14.52], [-4.402, 6.84, 14.351], [-11.102, 8.839, 15.83], [-7.134, 8.973, 15.46], [-2.102, 4.513, 15.759], [-5.872, 4.56, 15.798], [2.224, 4.5, 15.742], [-4.342, 9.163, 17.214], [-9.457, 11.53, 18.248], [-1.271, 6.921, 18.56], [-5.16, 6.242, 18.776], [-0.234, 2.155, 18.038], [-8.153, 8.24, 18.705], [-11.554, 9.249, 19.434], [-2.716, 3.859, 19.355], [1.466, 4.772, 19.218], [-6.464, 11.037, 18.264], [-2.815, 9.032, 19.992], [-8.523, 12.579, 21.985], [-9.224, 9.38, 21.668], [3.001, 6.234, 21.64], [1.762, 2.662, 21.782], [-4.683, 3.564, 21.966], [-0.689, 4.849, 21.765], [-6.728, 7.046, 21.712], [-3.437, 6.672, 21.728], [-5.813, 10.51, 21.017], [-9.881, 11.637, 24.7], [-6.241, 12.569, 24.429], [1.303, 5.202, 24.31], [0.265, 1.764, 24.617], [-1.808, 6.945, 24.687], [-2.376, 3.8, 24.547], [-3.843, 9.43, 23.582], [-5.207, 5.866, 24.666], [-7.25, 9.266, 24.168]]}}, {"contact_face": "(10-10)", "contact_strains_percent": [6.8, -3.7], "area_angstrom2": 101.3, "formula": "Cd40Se20Te25Tl40", "electron_barrier_eV": -0.02, "hole_barrier_eV": 1.11, "interface_energy_J_per_m2": 0.08, "k_mesh": [4, 2, 1], "largest_force_eV_per_angstrom": 0.108, "relaxation_settled": true, "thickest_mixed_layer_angstrom": 0.0, "contact_atoms": 40, "contact_atoms_over_3.6_angstrom_from_the_semiconductors": 22, "structure_from_the_learned_potential": {"lattice_angstrom": [[4.5, 4.501, 0.0], [-13.501, 9.002, 0.0], [7.693, 0.417, 39.547]], "species": ["Tl", "Tl", "Tl", "Tl", "Tl", "Tl", "Tl", "Tl", "Tl", "Tl", "Tl", "Tl", "Tl", "Tl", "Tl", "Te", "Te", "Te", "Te", "Te", "Cd", "Cd", "Cd", "Cd", "Cd", "Se", "Se", "Se", "Se", "Se", "Cd", "Cd", "Cd", "Cd", "Cd", "Te", "Te", "Te", "Te", "Te", "Cd", "Cd", "Cd", "Cd", "Cd", "Se", "Se", "Se", "Se", "Se", "Cd", "Cd", "Cd", "Cd", "Cd", "Te", "Te", "Te", "Te", "Te", "Cd", "Cd", "Cd", "Cd", "Cd", "Se", "Se", "Se", "Se", "Se", "Cd", "Cd", "Cd", "Cd", "Cd", "Te", "Te", "Te", "Te", "Te", "Cd", "Cd", "Cd", "Cd", "Cd", "Se", "Se", "Se", "Se", "Se", "Cd", "Cd", "Cd", "Cd", "Cd", "Te", "Te", "Te", "Te", "Te", "Tl", "Tl", "Tl", "Tl", "Tl", "Tl", "Tl", "Tl", "Tl", "Tl", "Tl", "Tl", "Tl", "Tl", "Tl", "Tl", "Tl", "Tl", "Tl", "Tl", "Tl", "Tl", "Tl", "Tl", "Tl"], "cartesian_positions_angstrom": [[2.436, 4.079, -15.717], [-0.969, 4.73, -15.682], [-11.533, 7.736, -15.516], [-8.319, 6.988, -14.591], [-4.764, 6.083, -14.578], [-2.301, 8.005, -15.622], [-5.706, 9.034, -15.637], [-3.608, 2.713, -14.757], [0.175, 1.775, -14.589], [-9.533, 10.43, -14.645], [-11.289, 8.832, -12.175], [-2.167, 4.615, -12.286], [2.216, 4.441, -12.318], [-6.702, 9.121, -12.283], [-6.798, 4.347, -12.272], [-0.034, 2.252, -11.092], [-9.055, 11.235, -11.067], [0.044, 6.771, -11.099], [-8.951, 6.75, -11.061], [-4.552, 6.745, -11.076], [-0.02, 0.007, -9.277], [-0.0, 4.514, -9.289], [-9.0, 8.998, -9.255], [-4.492, 4.496, -9.274], [-4.496, 8.99, -9.264], [-11.265, 8.998, -7.816], [-6.746, 4.497, -7.812], [-6.749, 9.002, -7.808], [2.237, 4.501, -7.812], [-2.245, 4.503, -7.816], [-6.75, 11.252, -6.324], [-2.25, 6.751, -6.324], [-6.75, 6.751, -6.324], [-11.251, 11.252, -6.324], [-2.25, 2.25, -6.324], [-9.0, 6.751, -4.631], [0.0, 6.751, -4.631], [-4.5, 6.751, -4.631], [-9.0, 11.252, -4.631], [0.0, 2.25, -4.631], [-9.0, 9.002, -2.94], [-4.5, 4.501, -2.94], [-4.5, 9.002, -2.94], [0.0, 0.0, -2.94], [0.0, 4.501, -2.94], [-11.251, 9.002, -1.47], [-6.75, 4.501, -1.47], [-6.75, 9.002, -1.47], [2.25, 4.501, -1.47], [-2.25, 4.501, -1.47], [-6.75, 11.252, 0.0], [-2.25, 6.751, 0.0], [-6.75, 6.751, 0.0], [-11.251, 11.252, 0.0], [-2.25, 2.25, 0.0], [-9.0, 6.751, 1.693], [0.0, 6.751, 1.693], [-4.5, 6.751, 1.693], [-9.0, 11.252, 1.693], [0.0, 2.25, 1.693], [-9.0, 9.002, 3.384], [-4.5, 4.501, 3.384], [-4.5, 9.002, 3.384], [0.0, 0.0, 3.384], [0.0, 4.501, 3.384], [-11.251, 9.002, 4.854], [-6.75, 4.501, 4.854], [-6.75, 9.002, 4.854], [2.25, 4.501, 4.854], [-2.25, 4.501, 4.854], [-6.75, 11.252, 6.324], [-2.25, 6.751, 6.324], [-6.75, 6.751, 6.324], [-11.251, 11.252, 6.324], [-2.25, 2.25, 6.324], [-9.0, 6.748, 8.025], [-0.002, 6.742, 8.024], [-4.5, 6.746, 8.023], [-9.001, 11.247, 8.023], [-0.001, 2.249, 8.021], [-13.506, 8.999, 9.702], [-8.987, 8.998, 9.71], [-0.002, 4.493, 9.714], [-4.492, 8.996, 9.707], [-4.495, 4.493, 9.704], [-11.252, 9.002, 11.183], [2.248, 4.501, 11.198], [-2.256, 4.487, 11.203], [-6.739, 8.997, 11.201], [-2.243, 8.99, 11.198], [2.245, 2.246, 12.648], [-6.73, 11.263, 12.644], [-2.275, 2.244, 12.674], [-6.741, 6.739, 12.655], [-2.226, 6.741, 12.658], [-9.005, 11.219, 14.443], [0.005, 2.261, 14.461], [-8.982, 6.772, 14.461], [-0.022, 6.674, 14.496], [-4.484, 6.735, 14.46], [2.341, 4.532, 15.649], [-11.362, 8.942, 15.669], [-6.68, 9.081, 15.568], [-2.232, 9.004, 15.685], [-2.453, 4.401, 15.688], [-8.521, 7.594, 18.012], [-4.725, 7.187, 18.02], [-7.86, 13.484, 19.026], [-0.965, 6.268, 18.144], [2.231, 5.458, 18.981], [0.168, 2.921, 17.937], [-3.597, 4.23, 19.07], [-9.713, 11.006, 17.993], [-6.501, 10.273, 18.885], [-2.522, 9.423, 19.094], [0.827, 6.591, 21.869], [4.048, 5.407, 21.927], [-2.687, 6.869, 21.146], [-6.137, 7.938, 21.144], [-9.57, 8.964, 20.895], [-0.803, 9.447, 22.021], [-0.942, 3.978, 21.007], [-4.247, 10.485, 21.798], [-7.685, 11.537, 21.78], [2.28, 2.794, 21.059]]}, "structure_relaxed_in_r2scan": {"lattice_angstrom": [[4.5, 4.501, 0.0], [-13.501, 9.002, 0.0], [7.545, 0.424, 39.537]], "species": ["Tl", "Tl", "Tl", "Tl", "Tl", "Tl", "Tl", "Tl", "Tl", "Tl", "Tl", "Tl", "Tl", "Tl", "Tl", "Te", "Te", "Te", "Te", "Te", "Cd", "Cd", "Cd", "Cd", "Cd", "Se", "Se", "Se", "Se", "Se", "Cd", "Cd", "Cd", "Cd", "Cd", "Te", "Te", "Te", "Te", "Te", "Cd", "Cd", "Cd", "Cd", "Cd", "Se", "Se", "Se", "Se", "Se", "Cd", "Cd", "Cd", "Cd", "Cd", "Te", "Te", "Te", "Te", "Te", "Cd", "Cd", "Cd", "Cd", "Cd", "Se", "Se", "Se", "Se", "Se", "Cd", "Cd", "Cd", "Cd", "Cd", "Te", "Te", "Te", "Te", "Te", "Cd", "Cd", "Cd", "Cd", "Cd", "Se", "Se", "Se", "Se", "Se", "Cd", "Cd", "Cd", "Cd", "Cd", "Te", "Te", "Te", "Te", "Te", "Tl", "Tl", "Tl", "Tl", "Tl", "Tl", "Tl", "Tl", "Tl", "Tl", "Tl", "Tl", "Tl", "Tl", "Tl", "Tl", "Tl", "Tl", "Tl", "Tl", "Tl", "Tl", "Tl", "Tl", "Tl"], "cartesian_positions_angstrom": [[2.39, 3.968, -15.846], [-0.865, 4.622, -16.015], [-11.482, 7.687, -15.576], [-8.356, 6.931, -14.526], [-4.923, 6.197, -14.341], [-2.341, 7.934, -15.721], [-5.587, 8.948, -15.946], [-3.675, 2.67, -14.742], [0.129, 1.666, -14.448], [-9.521, 10.645, -14.346], [-11.33, 8.811, -12.165], [-2.166, 4.619, -12.319], [2.208, 4.414, -12.296], [-6.713, 9.162, -12.329], [-6.82, 4.308, -12.226], [-0.035, 2.286, -11.031], [-9.057, 11.243, -10.988], [0.056, 6.769, -11.062], [-8.964, 6.746, -11.036], [-4.553, 6.749, -11.008], [-0.018, 0.035, -9.25], [-0.002, 4.532, -9.258], [-9.001, 8.974, -9.241], [-4.488, 4.482, -9.257], [-4.501, 9.001, -9.241], [-11.26, 9.002, -7.788], [-6.742, 4.5, -7.786], [-6.753, 9.003, -7.78], [2.241, 4.506, -7.779], [-2.247, 4.506, -7.783], [-6.75, 11.252, -6.324], [-2.25, 6.751, -6.324], [-6.75, 6.751, -6.324], [-11.251, 11.252, -6.324], [-2.25, 2.25, -6.324], [-9.0, 6.751, -4.631], [0.0, 6.751, -4.631], [-4.5, 6.751, -4.631], [-9.0, 11.252, -4.631], [0.0, 2.25, -4.631], [-9.0, 9.002, -2.94], [-4.5, 4.501, -2.94], [-4.5, 9.002, -2.94], [0.0, 0.0, -2.94], [0.0, 4.501, -2.94], [-11.251, 9.002, -1.47], [-6.75, 4.501, -1.47], [-6.75, 9.002, -1.47], [2.25, 4.501, -1.47], [-2.25, 4.501, -1.47], [-6.75, 11.252, 0.0], [-2.25, 6.751, 0.0], [-6.75, 6.751, 0.0], [-11.251, 11.252, 0.0], [-2.25, 2.25, 0.0], [-9.0, 6.751, 1.693], [0.0, 6.751, 1.693], [-4.5, 6.751, 1.693], [-9.0, 11.252, 1.693], [0.0, 2.25, 1.693], [-9.0, 9.002, 3.384], [-4.5, 4.501, 3.384], [-4.5, 9.002, 3.384], [0.0, 0.0, 3.384], [0.0, 4.501, 3.384], [-11.251, 9.002, 4.854], [-6.75, 4.501, 4.854], [-6.75, 9.002, 4.854], [2.25, 4.501, 4.854], [-2.25, 4.501, 4.854], [-6.75, 11.252, 6.324], [-2.25, 6.751, 6.324], [-6.75, 6.751, 6.324], [-11.251, 11.252, 6.324], [-2.25, 2.25, 6.324], [-8.999, 6.75, 8.018], [-0.0, 6.742, 8.018], [-4.501, 6.75, 8.015], [-9.0, 11.253, 8.018], [-0.001, 2.25, 8.015], [-13.515, 9.005, 9.708], [-8.993, 9.001, 9.708], [-0.004, 4.492, 9.717], [-4.494, 8.999, 9.708], [-4.501, 4.496, 9.701], [-11.255, 9.013, 11.154], [2.244, 4.498, 11.179], [-2.26, 4.492, 11.17], [-6.743, 9.004, 11.168], [-2.246, 8.991, 11.17], [2.245, 2.244, 12.646], [-6.763, 11.272, 12.618], [-2.309, 2.251, 12.65], [-6.742, 6.746, 12.625], [-2.234, 6.739, 12.64], [-9.003, 11.192, 14.417], [-0.02, 2.267, 14.397], [-8.993, 6.799, 14.385], [-0.037, 6.669, 14.457], [-4.493, 6.73, 14.408], [2.373, 4.539, 15.601], [-11.365, 8.914, 15.718], [-6.593, 9.104, 15.564], [-2.202, 9.013, 15.665], [-2.441, 4.402, 15.709], [-8.45, 7.329, 17.728], [-4.644, 7.2, 17.86], [-7.911, 13.54, 19.41], [-0.881, 6.289, 18.104], [2.272, 5.516, 19.086], [0.338, 2.739, 17.724], [-3.692, 4.315, 19.414], [-9.67, 11.09, 17.929], [-6.52, 10.318, 18.929], [-2.503, 9.44, 19.278], [0.622, 6.552, 21.899], [3.791, 5.587, 22.202], [-2.68, 6.893, 21.109], [-5.999, 7.816, 20.954], [-9.32, 8.88, 20.493], [-1.102, 9.531, 22.406], [-0.768, 3.825, 20.711], [-4.436, 10.591, 21.944], [-7.73, 11.435, 21.852], [2.452, 2.838, 21.052]]}}], "notes_on_the_results": {"notes": ["in cells 1 and 2 the two interfaces together are rich in the semiconductor's anions, as the search could choose among a face's endings and add atoms; a real contact with fewer to draw on could have another barrier", "in cell 1 part of the thin contact has sheared or left its crystal's sites, and the interface energy includes what that gained", "at electron barriers under 0.14 eV the Fermi level is inside r²SCAN's own conduction band, whose electrons may hold the barrier up", "in 1 of its 2 cells the two crystals have mixed, so the interface isn't abrupt: the barrier there is that of the mixed layer found, and not of the contact's own crystal and face, and the interface energy includes the heat of that reaction, as far as this thin cell and short search let it go", "the search could add or remove atoms at the chemical potentials given, as if from a reservoir, and the interface energy includes what that gained; had the two crystals been their only source, with pure elements left over or the alloy's proportions shifted, the same cells would give 0.37 J/m², or less if those elements reacted in turn", "in cell 2 the thin contact has sheared, changed its structure or lost its order, as most atoms in its middle have left its crystal's sites, and the interface energy includes what that gained", "along (001) this ordered alloy is a stack of pure planes, and the search tried only three of each face's four endings, so which parent compound's layer meets the contact, and a surplus of up to a plane, may come from that limit or from only a slight preference"]}, "run_times": ["structure search with the learned potential PET-MAD, 2 runs (125 to 135 atoms): 457 to 651 s each on 16 vCPUs (AMD EPYC, Intel Xeon).", "r²SCAN relaxation of a contact's cell in our DFT code, 2 runs (125 to 135 atoms): 171 to 733 s each on 32 vCPUs (AMD EPYC, Intel Xeon).", "r²SCAN single point of a contact's cell in our DFT code, 2 runs (125 to 135 atoms): 74 to 218 s each on 32 vCPUs (AMD EPYC, Intel Xeon).", "r²SCAN single point of the bulk semiconductor in our DFT code (4 atoms): 23 s on 16 vCPUs (Intel Xeon).", "r²SCAN single points of the bulk references in our DFT code, 3 runs (2 to 4 atoms): 4 to 7 s each on 8 vCPUs (AMD EPYC, Intel Xeon).", "r²SCAN single points of the bulk references in our DFT code, 2 runs (2 to 3 atoms): 4 to 6 s each on 16 vCPUs (AMD EPYC)."]}